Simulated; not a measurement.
{"reaction": "BiMe2(SiH3) → BiMe2 + SiH3", "what": "Loss of SiH3 from dimethyl(silyl)bismuth as a radical, in the gas", "ligands": {"Me": "methyl", "SiH3": "silyl"}, "about": "Each species is calculated as one uncharged molecule in vacuum, in its lowest form found, whatever its form in a real solid, liquid or vapour. Molecules are chosen to fill series, and some have never been made.", "series": ["Loss of SiH3 from MMe2(SiH3) as a radical, in the gas", "Loss of X from BiMe2X as a radical, in the gas", "Loss of SiH3 from Bi(SiH3)Z2 as a radical, in the gas"], "method": {"program": "The DFT code, in Gaussian basis sets, with all electrons and scalar relativity (X2C).", "structures": "Shapes, conformers and spins were searched with the learned potential OrbMol-v2. The lowest few of each spin were then relaxed in PBE0-D3(BJ), which also gave the harmonic vibrations. That used x2c-TZVPPall on C and H, and the energies' basis on other atoms.", "energies": "Single points on those structures, each with a search for lower electronic states, in x2c-TZVPPall (quadruple zeta from K on) with added diffuse functions, and with no counterpoise correction. Open shells are unrestricted, and so is a singlet where that lowers it. Each species has the spin that is lowest in ωB97M-V, which is the main method. ωB97M(2) is a double hybrid.", "CCSD(T)": "On restricted Hartree–Fock orbitals, in x2c-TZVPPall, plus MP2's change on going to x2c-QZVPPall with added diffuse functions. Hf to Hg instead have cc-pwCVTZ-PP and cc-pwCVQZ-PP, with core potentials. The valence is correlated, with any shells just under it, and the rest is frozen. It isn't extrapolated to a complete basis.", "thermal_terms": "An ideal gas at 1 bar, of rigid rotors with PBE0-D3(BJ)'s unscaled harmonic vibrations. The entropy of modes under about 100 cm⁻¹ is damped by Grimme's formula. Only one conformer counts, so entropies and free energies of floppy molecules are rough. All the methods share these terms, and the spin–orbit shift.", "charges_and_bond_orders": "Intrinsic charges and spin populations come from the DFT code's own form of intrinsic atomic orbitals, and bond orders are Wiberg–Mayer indices in similar orbitals.", "spin_orbit_coupling": "Its shift is that of self-consistent two-component PBE0, in a triple-zeta basis with spin–orbit core potentials on heavy atoms. A light degenerate radical has its first-order lowering instead, and a free F, Cl or Br atom has its hydride's shift plus that lowering (an atom's from the DFT code's built-in PBE atom)."}, "check_against_measurements": "This reaction counts as unchecked, as the check had too few cases like it. On 36 measured main-group bond enthalpies (nearly all to H, halogens or alkyls, and none of them to Ga or In), ωB97M-V is off by a mean of 10 kJ/mol (3.1%), and passes the marks that were set beforehand.", "check_of_the_search": "Of 139 random reactions that were searched again, with 2.5 times the effort and other random starts, 0 of 263 species and 2 of 32 saddles came out over 4 kJ/mol lower. The largest fall in a barrier was 41 kJ/mol (13%). The reaction enthalpies moved by a mean of 0.1 kJ/mol (0.04%). That leaves out 1 whose repeat hadn't ended.", "products_less_reactants": {"enthalpy_at_298_K_kJ_per_mol": {"ωB97M-V": 219.5, "PBE0-D3(BJ)": 218.0, "r²SCAN-D4": 204.8, "ωB97M(2)": 222.5, "CCSD(T)": 218.1}, "agreement": "The 5 values agree on its sign. They span 18 kJ/mol, or 8% of ωB97M-V's.", "its_parts_kJ_per_mol": {"ωB97M-V electronic energy": 235.5, "spin–orbit shift": -7.3, "PBE0-D3(BJ) zero-point energy": -10.7, "heating to 298 K": 2.0}, "PBE0-D3(BJ)_entropy_at_298_K_J_per_mol_K": 152, "ωB97M-V_Gibbs_energy_at_1_bar_kJ_per_mol": {"298 K": 174, "500 K": 142, "700 K": 112}, "D3(BJ)_dispersion's_part_of_PBE0's_value_kJ_per_mol": 10.3}, "the_broken_bond_in_PBE0-D3(BJ)": {"ligand": "SiH3", "distances_Å": {"Bi–Si": 2.654}, "bond_order": 0.99, "relaxed_force_constant_N_per_m": 124, "ligand's_intrinsic_charge_e": -0.06, "ligand's_Bader_charge_e": -0.06, "electronic_energy_to_part_the_unrelaxed_fragments_kJ_per_mol": 236, "their_relaxation_afterwards_kJ_per_mol": {"the rest": -1, "the ligand": -2}}, "ceilings_on_the_rate": {"method": "A rough ceiling, as no path was searched: the equilibrium constant, times the rate at which the two products would rejoin if every collision of hard spheres 5 Å across did so, and at most kT/h. A barrier to rejoining, a change of spin or the need to line up makes the real rate lower, perhaps by powers of ten. It's the forward rate alone, in the high-pressure limit, so a small molecule at a reactor's pressure can be far slower, and a surface far faster. The rates aren't checked against measurements, and an error of 10 kJ/mol changes one 8-fold at 300 °C. The methods share their entropies, whose error can be tenfold too, and isn't in the spread.", "200 °C": {"log10_of_the_rate_per_s": {"ωB97M-V": -6.3, "PBE0-D3(BJ)": -6.2, "r²SCAN-D4": -4.7, "ωB97M(2)": -6.7, "CCSD(T)": -6.2}, "spread_across_methods_in_powers_of_ten": 2.0, "in_ωB97M-V": {"set_by": "the products' parting", "ΔH_kJ_per_mol": 218, "log10_of_the_prefactor_of_exp(−ΔH/RT)_per_s": 17.7}}, "300 °C": {"log10_of_the_rate_per_s": {"ωB97M-V": -2.1, "PBE0-D3(BJ)": -2.0, "r²SCAN-D4": -0.8, "ωB97M(2)": -2.4, "CCSD(T)": -2.0}, "spread_across_methods_in_powers_of_ten": 1.6, "in_ωB97M-V": {"set_by": "the products' parting", "ΔH_kJ_per_mol": 216, "log10_of_the_prefactor_of_exp(−ΔH/RT)_per_s": 17.6}}, "400 °C": {"log10_of_the_rate_per_s": {"ωB97M-V": 0.8, "PBE0-D3(BJ)": 0.9, "r²SCAN-D4": 1.9, "ωB97M(2)": 0.6, "CCSD(T)": 0.9}, "spread_across_methods_in_powers_of_ten": 1.4, "in_ωB97M-V": {"set_by": "the products' parting", "ΔH_kJ_per_mol": 215, "log10_of_the_prefactor_of_exp(−ΔH/RT)_per_s": 17.5}}}, "species": [{"species": "BiMe2(SiH3)", "name": "dimethyl(silyl)bismuth", "formula": "C2H9BiSi", "spin": "singlet", "starts_relaxed": {"by the learned potential": 16, "by DFT, until clearly higher": 1}, "in_PBE0-D3(BJ)": {"bonds_to_the_centre": [{"ligand": "Me", "count": 2, "distances_Å": {"Bi–C": 2.259}, "bond_order": 0.96, "relaxed_force_constant_N_per_m": 177, "ligand's_intrinsic_charge_e": -0.22}, {"ligand": "SiH3", "count": 1, "distances_Å": {"Bi–Si": 2.654}, "bond_order": 0.99, "relaxed_force_constant_N_per_m": 124, "ligand's_intrinsic_charge_e": -0.06}], "angles_degrees": {"C–Bi–C": [93], "C–Bi–Si": [91, 92]}, "centre's_charge_e": {"intrinsic": 0.49, "Bader": 0.64}, "dipole_moment_D": 1.01, "highest_filled_level_eV": -6.68, "orbital_gap_eV": 6.18, "zero_point_energy_kJ_per_mol": 252.3, "entropy_at_298_K_J_per_mol_K": 397, "strongest_harmonic_infrared_bands_[cm⁻¹,km/mol]": [[764, 44], [850, 331], [937, 68], [2184, 93], [2202, 192]], "atoms_Å": "Bi 0.000 0.000 0.000; C 1.716 -0.615 1.335; H 2.591 -0.831 0.724; H 1.939 0.186 2.037; H 1.417 -1.512 1.875; C -1.218 0.798 1.728; H -0.586 1.407 2.372; H -1.614 -0.048 2.286; H -2.041 1.396 1.339; Si 1.085 2.385 -0.425; H 1.539 2.975 0.866; H 0.102 3.319 -1.040; H 2.261 2.296 -1.333"}}, {"species": "BiMe2", "name": "dimethylbismuth", "formula": "C2H6Bi", "spin": "doublet", "⟨S²⟩_in_ωB97M-V": 0.753, "starts_relaxed": {"by the learned potential": 16, "by DFT, until clearly higher": 1}, "in_PBE0-D3(BJ)": {"bonds_to_the_centre": [{"ligand": "Me", "count": 2, "distances_Å": {"Bi–C": 2.253}, "bond_order": 0.97, "relaxed_force_constant_N_per_m": 180, "ligand's_intrinsic_charge_e": -0.23}], "angles_degrees": {"C–Bi–C": [92]}, "centre's_charge_e": {"intrinsic": 0.46, "Bader": 0.62}, "centre's_intrinsic_spin_population": 1.03, "dipole_moment_D": 0.12, "highest_filled_level_eV": -5.34, "orbital_gap_eV": 3.03, "zero_point_energy_kJ_per_mol": 186.1, "entropy_at_298_K_J_per_mol_K": 333, "strongest_harmonic_infrared_bands_[cm⁻¹,km/mol]": [[478, 44], [803, 18], [1453, 11], [3060, 27], [3169, 14]], "atoms_Å": "Bi 0.000 0.000 0.000; C 0.480 -0.952 -1.985; H -0.381 -0.852 -2.646; H 0.712 -2.006 -1.841; H 1.336 -0.442 -2.425; C -0.292 2.024 -0.948; H -1.078 1.960 -1.699; H 0.639 2.332 -1.423; H -0.571 2.747 -0.183"}}, {"species": "SiH3", "name": "silyl radical", "formula": "H3Si", "smiles": "[SiH3]", "spin": "doublet", "⟨S²⟩_in_ωB97M-V": 0.751}], "run_times": ["search over shapes, conformers and spins, with the learned potential OrbMol-v2, 3 runs (4 to 13 atoms): 11 to 53 s each on 4 vCPUs (AMD EPYC).", "PBE0-D3(BJ) relaxations and vibrations, in the DFT code (13 atoms): 132 s on 8 vCPUs (AMD EPYC).", "single points in four functionals, with PBE0's charges and bond orders, in the DFT code (13 atoms): 84 s on 8 vCPUs (AMD EPYC).", "PBE0-D3(BJ) relaxations and vibrations, in the DFT code, 2 runs (4 to 9 atoms): 9 to 160 s each on 4 vCPUs (AMD EPYC).", "single points in four functionals, with PBE0's charges and bond orders, in the DFT code, 2 runs (4 to 9 atoms): 11 to 63 s each on 4 vCPUs (AMD EPYC).", "PBE0 single points without and with spin–orbit coupling, in the DFT code, 3 runs (4 to 13 atoms): 4 to 11 s each on 4 vCPUs (AMD EPYC).", "CCSD(T) in a triple-zeta basis, and MP2 in a quadruple-zeta one, in the DFT code, 2 runs (9 to 13 atoms): 52 to 61 s each on 16 vCPUs (AMD EPYC).", "CCSD(T) in a triple-zeta basis, and MP2 in a quadruple-zeta one, in the DFT code (4 atoms): 4 s on 4 vCPUs (AMD EPYC).", "PBE0-D3(BJ) single points of the two unrelaxed fragments, in the DFT code (9 atoms): 5 s on 4 vCPUs (AMD EPYC)."]}